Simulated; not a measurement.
{"formula": "MgZn2Te3", "space_group": "Cc", "property": "point defect", "of": {"defect": "Zn on Te's site", "site": ["Te", "4a", 0.3702, 0.2424, 0.6284]}, "method": {"name": "HSE06 supercell at one k-point, with the atoms held where r²SCAN+rVV10 left them after a search in PBEsol, and corrected for its size", "program": "VASP 6.6.1, with our DFT code for the band gap and the permittivities, and pydefect 0.10.1 for the correction", "known_error": "This sort of defect wasn't checked systematically, but donors' levels deeper than 0.1 eV were 0.3 eV from measured ones on average, and anion vacancies' 0.5 eV."}, "notes": ["Charges from +2 to −4 were calculated, in a supercell of 48 atoms whose images lie 11.6 Å apart. There, at one mean-value k-point, away from Γ, VASP relaxed 23 defect structures with PBEsol, and then, with r²SCAN+rVV10, the best at each charge that the defect held. A relaxation stops, often at its first step in the second functional, once it is predicted to gain under 4 meV more in the first or 8 meV in the second, and that gain is counted. One that runs out of steps may have up to 50 meV left. The size correction (after Kumagai and Oba) uses a static permittivity of 9.2 to 9.3 by axis. Of three sites it is on the one that is lowest at a charge of −4, by 0.58 and 0.69 eV in PBEsol. Its other charges were started only there, and on another site its levels may differ.", "Only the nearest neighbours are listed, so longer bonds may be left out.", "The remaining notes are on the crystal's structure and ground state.", "The gap in r²SCAN+rVV10 is typically 20 to 30% too narrow, by our tests.", "With spin–orbit coupling a gap in r²SCAN+rVV10 is usually too narrow, so it needn't be nearer the real one than the gap without."], "caution": "Some of these results are doubtful; see the notes after them.", "structure": {"cell": {"a": 7.594, "b": 13.187, "c": 7.57, "beta": 109.24}, "sites": [["Mg", "4a", 0, 0.0854, 0], ["Zn", "4a", 0.0005, 0.2537, 0.4993], ["Zn", "4a", 0.0011, 0.417, -0.0005], ["Te", "4a", 0.3681, 0.4094, 0.1139], ["Te", "4a", 0.3702, 0.2424, 0.6284], ["Te", "4a", 0.3875, 0.082, 0.1295]], "relaxed_in": "r²SCAN+rVV10", "starting_structure": "a calculated one from the Alexandria database"}, "values": {"host_band_gap_eV": 2.59, "stable_charges": [2, 1, 0, -1, -2], "transition_levels": [{"charges": "+2/+1", "above_valence_band_eV": 1.05, "below_conduction_band_eV": 1.54}, {"charges": "+1/0", "above_valence_band_eV": 1.07, "below_conduction_band_eV": 1.51}, {"charges": "0/-1", "above_valence_band_eV": 1.75, "below_conduction_band_eV": 0.83}, {"charges": "-1/-2", "above_valence_band_eV": 2.13, "below_conduction_band_eV": 0.46}]}, "ground_state": {"method": "r²SCAN+rVV10", "program": "our DFT code", "energy_above_hull_meV_per_atom": 15, "magnetic_order": "none"}, "notes_on_the_results": {"notes": ["VASP then ran HSE06 on six of the defect's structures and on the perfect cell, with the atoms held. Those are the states that were stable in r²SCAN or might become so, and the hybrid hasn't tested any other charge. The valence-band top is the perfect cell's highest level, moved by r²SCAN's step from its k-point to the true top, and the gap of 2.6 eV is HSE06's by our DFT code. These values leave out spin–orbit coupling, which narrows the ground state's gap by 0.25 eV.", "As the Fermi level rises through the gap, the defect's charge goes from +2 to +1, then 0, then −1, then −2. (+2/+1) lies 1.05 eV above the valence-band top and 1.54 eV below the conduction-band bottom. (+1/0) lies 1.07 eV above the valence-band top and 1.51 eV below the conduction-band bottom. (0/−1) lies 1.75 eV above the valence-band top and 0.83 eV below the conduction-band bottom. (−1/−2) lies 2.13 eV above the valence-band top and 0.46 eV below the conduction-band bottom.", "Counting from the valence-band top, the study from r²SCAN+rVV10's energies, in the same gap, has (+2/+1) at 0.84 eV; (+1/0) at 0.95 eV; (0/−1) at 1.62 eV; (−1/−2) at 2.05 eV.", "At a charge of −2, it has 3 Zn at 2.33 to 2.41 Å and 1 Mg at 2.61 Å, where Te had 3 Zn at 2.65 Å and 1 Mg at 2.78 Å, and lies 0.6 Å off the site, and one Mg atom has moved 0.8 Å towards the defect's site. At a charge of −1, with one unpaired electron and 62% of the atoms' spin on three Zn, it has 3 Zn at 2.41 to 2.46 Å and 1 Mg at 2.76 Å, where Te had 3 Zn at 2.65 Å and 1 Mg at 2.78 Å, and lies 0.5 Å off the site, and one Zn atom has moved 0.9 Å off its site. At a charge of 0, it has 3 Zn at 2.44 to 2.68 Å and 1 Mg at 2.85 Å, where Te had 3 Zn at 2.65 Å and 1 Mg at 2.78 Å, and lies 0.5 Å off the site, and one Zn atom has moved 0.8 Å off its site. At a charge of +1, with one unpaired electron and 61% of the atoms' spin on three Zn, it has 2 Zn at 2.48 to 2.59 Å and 1 Mg at 3.01 Å, where Te had 3 Zn at 2.65 Å and 1 Mg at 2.78 Å (of which 1 Zn is now 3.16 Å away), and lies 0.5 Å off the site. At a charge of +2, it has 2 Zn at 2.78 Å and 1 Mg at 3.00 Å, where Te had 3 Zn at 2.65 Å and 1 Mg at 2.78 Å (of which 1 Zn is now 4.35 Å away), and lies 1.1 Å off the site.", "The charge +1 is stable by only 0.01 eV, which is within this method's error, so it may not be stable at all. HSE06 often makes so wide a gap too narrow, by a few tenths of an eV or, in the widest, by over 2 eV, so levels may lie further from one edge or both than is given, and one just inside the true gap may be missed."]}, "run_times": {"this_property": ["Our DFT code, r²SCAN single point, 2 runs (12 atoms): 14 s (3×3×3 k-mesh) and 23 s (5×5×5 k-mesh) on 4 vCPUs.", "Our DFT code, r²SCAN single point with band energies, 3 runs (12 atoms): from 13 s (3×3×3 k-mesh, bands at 5 k-points) to 76 s (4×4×4 k-mesh, bands at 4 k-points) on 4 vCPUs, summing to 1.9 min.", "Our DFT code, HSE06 single point with band energies (12 atoms, 3×3×3 k-mesh, bands at 3 k-points): 2.2 min on 16 vCPUs (AMD EPYC).", "Our DFT code, r²SCAN DFPT Γ-point phonons, permittivity and Born charges with their ground state (12 atoms, 36 k-points, 6×6×6 k-mesh for the density and further k-points of its own for the field's response): 9 s on one H100 GPU.", "pydefect, finite-size charge corrections, 35 runs: 2 to 3 s each on 4 vCPUs, summing to 78 s.", "Its runs, timed or not, include those on the perfect crystal, and the semilocal search for the defect's structures."]}}